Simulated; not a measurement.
{"formula": "AlTi4N3", "space_group": "P6_3/mmc", "property": "relaxed structure and ground state", "method": {"name": "HSEsol", "program": "dft", "in_general": "The crystal is relaxed with density functional theory in a plane-wave PAW code, using HSEsol, a hybrid of PBEsol with a quarter of exact exchange at short range, with spin. DFT starts from a learned potential's guess (PET-MAD or PET-OMat) where that lies near the starting structure, and from the starting structure too where the guess goes far. A few collinear magnetic orders are tried wherever a moment survives, and the relaxation keeps the starting symmetry unless such an order lowers it. All this is at 0 K, for perfectly ordered crystals, without zero-point energy, spin–orbit coupling, a Hubbard U or long-range dispersion forces. Here r²SCAN relaxes each crystal first and searches its magnetic orders. HSEsol then relaxes it again on a coarser k-mesh, and its energy is corrected to the usual mesh by the change that r²SCAN shows between the two. In HSE06, where we tested it, that leaves an error of about 2 meV per atom in an insulator, and up to 20 in a metal. Where both functionals give a crystal no moments and a gap of over 0.15 eV, and r²SCAN shows that the coarser mesh displaces its structure, that is corrected in the same way.", "caveats": ["HSEsol keeps HSE06's screening length, which HSE06's authors chose partly by its agreement with 13 solids' measured band gaps."]}, "notes": ["HSEsol began from r²SCAN's result, and ran on a coarser k-mesh. Its energy is corrected to the usual mesh by the change that r²SCAN shows between the two, which in a metal leaves it uncertain by 5 to 20 meV per atom."], "values": {"volume_Å3_per_atom": 10.86, "density_g_per_cm3": 4.98, "formation_energy_eV_per_atom": -1.698, "band_gap_eV": 0.0, "magnetic_order": "none"}, "structure": {"cell": {"a": 2.946, "c": 23.134}, "sites": [["Al", "2c", "1/3", "2/3", 0.25], ["Ti", "4e", 0, 0, 0.1541], ["Ti", "4f", "1/3", "2/3", 0.0539], ["N", "2a", 0, 0, 0], ["N", "4f", "1/3", "2/3", 0.6051]], "relaxed_in": "HSEsol", "starting_structure": "a measured one from the Crystallography Open Database", "before_relaxation": {"space_group": "P6_3/mmc", "cell": {"a": 2.991, "c": 23.396}, "sites": [["Al", "2c", "1/3", "2/3", 0.25], ["Ti", "4e", 0, 0, 0.1547], ["Ti", "4f", "1/3", "2/3", 0.0542], ["N", "2a", 0, 0, 0], ["N", "4f", "1/3", "2/3", 0.605]]}}, "measured": ["Measured at an unlisted temperature: a = 2.991 Å and c = 23.396 Å (Rawn et al., Materials Research Bulletin 35, 1785, 2000; COD 1526338). The relaxed volume is 4.1% smaller. In the measured cell, the relaxed fractional coordinates put every atom within 0.02 Å of its measured place."], "notes_on_the_results": {"notes": ["Relaxed AlTi₄N₃: space group P6_3/mmc, 16 atoms in the primitive cell, 10.86 Å³ per atom, 4.98 g/cm³", "Neighbours: Al has 6 Ti at 2.79 Å and 6 Al at 2.95 Å [anticuboctahedron]. Ti1 has 3 N at 2.04 Å, 3 Al at 2.79 Å and 9 Ti (3 at 2.88 and 6 at 2.95 Å). Ti2 has 6 N (3 at 2.07 and 3 at 2.11 Å) and 12 Ti (3 at 2.88, 6 at 2.95 and 3 at 3.02 Å) [TiN₆ octahedron]. N1 has 6 Ti at 2.11 Å. N2 has 6 Ti (3 at 2.04 and 3 at 2.07 Å).", "Formation energy: −1.698 eV per atom, from fcc Al (space group Fm-3m), ω-Ti (space group P6/mmm, ferrimagnetic in the lowest state that our search found in HSEsol, unlike the real metal; HSEsol puts this form 27 meV per atom lower than hcp Ti) and N₂ molecules.", "Magnetism: no moments. No lower state with moments came from a search in r²SCAN, or from a start with high spins in HSEsol.", "r²SCAN had relaxed the crystal to 11.25 Å³ per atom.", "Band gap (HSEsol): none, so it is a metal."]}, "run_times": {"this_calculation": ["r²SCAN single point, 6 runs (16 atoms): from 5 s (162 k-points) to 38 s (288 k-points, spin-polarised, light settings) on 4 vCPUs (AMD EPYC), summing to 1.8 min.", "r²SCAN single point (16 atoms, 867 k-points): 5 s on 16 vCPUs (AMD EPYC).", "r²SCAN relaxation (16 atoms, 294 k-points, 6 steps): 21 s on 16 vCPUs (AMD EPYC).", "HSEsol single point, 4 runs (16 atoms, 162 k-points): from 69 s to 4.4 min (spin-polarised) on 16 vCPUs, summing to 11 min.", "PBEsol+U single point (16 atoms, 25 k-points, spin-polarised): 11 s on 4 vCPUs (AMD EPYC).", "HSEsol relaxation (16 atoms, 162 k-points, 6 steps): 7.8 min on 16 vCPUs (AMD EPYC).", "Together these used 5.1 vCPU-hours."]}}